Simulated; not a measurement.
{"formula": "BaTi(BO3)2", "space_group": "R-3", "property": "dielectric response", "method": {"name": "r²SCAN perturbation theory, at 0 K", "program": "dft", "known_error": "In our tests against measurements, in r²SCAN, electronic permittivities under 5, in transition metals' compounds, were typically 10% off (4 crystals), and static ones under 20 were 4% off (85, mostly measured at room temperature)."}, "notes": ["The indices and the reflectance, at normal incidence, hold well below the gap and above the vibrations, and the polarisability is by Clausius and Mossotti's relation. A single permittivity is a mean over directions, and the single index and the reflectance follow from the mean electronic permittivity. The principal indices are listed lowest first, and the birefringence is their spread.", "Tensors have x along a and y in the plane of a and b, and a Born tensor is that of the atom at its site's listed position, with a row for each direction of the field.", "The listed frequencies are harmonic, at Γ and transverse, with each degenerate set given once. Stability away from Γ wasn't calculated.", "The remaining notes are on the crystal's structure and ground state.", "The gap in r²SCAN is typically 20 to 30% too narrow, by our tests."], "structure": {"cell": {"a": 5.039, "c": 16.418}, "sites": [["Ba", "3a", 0, 0, 0], ["Ti", "3b", 0, 0, 0.5], ["B", "6c", 0, 0, 0.2339], ["O", "18f", 0.0239, 0.4671, 0.9035]], "relaxed_in": "r²SCAN", "starting_structure": "a measured one from the Crystallography Open Database"}, "values": {"static_permittivity": 16.7, "electronic_permittivity": 3.82, "ionic_permittivity": 12.9, "refractive_index": 1.95, "principal_refractive_indices": [1.798, 2.028, 2.028], "birefringence": 0.23, "reflectance_below_the_gap": 0.104, "electronic_polarisability_Å3_per_formula_unit": 13.9, "static_permittivity_tensor": [[17.6, 0, 0], [0, 17.6, 0], [0, 0, 15.0]], "electronic_permittivity_tensor": [[4.11, 0, 0], [0, 4.11, 0], [0, 0, 3.23]], "born_charges_e": [{"site": "Ba", "mean": 2.82, "tensor": [[2.68, -0.04, 0], [0.04, 2.68, 0], [0, 0, 3.11]]}, {"site": "Ti", "mean": 5.63, "tensor": [[6.17, -0.37, 0], [0.37, 6.17, 0], [0, 0, 4.56]]}, {"site": "B", "mean": 2.69, "tensor": [[3.73, 0.28, 0], [-0.28, 3.73, 0], [0, 0, 0.61]]}, {"site": "O", "mean": -2.31, "tensor": [[-3.24, -0.95, -0.89], [-0.9, -2.2, -0.24], [-0.56, -0.04, -1.48]]}], "infrared_active_frequencies_cm-1": [89, 108, 221, 259, 319, 407, 604, 715, 1006, 1215], "permittivity_that_each_adds": [3.02, 1.86, 0.21, 0.42, 5.81, 0.53, 0.1, 0.11, 0.03, 0.79], "other_optical_frequencies_cm-1": [130, 142, 376, 393, 617, 742, 1035, 1233], "highest_polar_longitudinal_frequency_cm-1": 1404}, "measured": ["Measured: static permittivity 11.5 (ceramic, microwave frequency)."], "ground_state": {"method": "r²SCAN", "program": "dft", "energy_above_hull_meV_per_atom": 0, "magnetic_order": "none"}, "notes_on_the_results": {"notes": ["Of the 12.9 that the ions add to the mean permittivity, 5.81 comes from the vibration at 319 cm⁻¹ (kinetic energy 64% Ti and 36% O), 3.02 from that at 89 cm⁻¹ (47% Ba and 44% O) and 1.86 from that at 108 cm⁻¹ (53% Ba, 28% O and 14% Ti). The polar vibrations' mean frequency, weighted by what each adds and taken over inverse squares, is 145 cm⁻¹.", "The lowest optical vibration's kinetic energy is 47% Ba and 44% O, and the highest one's 75% B and 25% O.", "The structure's symmetry forbids piezoelectricity."]}, "run_times": {"this_property": ["r²SCAN DFPT Γ-point phonons, permittivity and Born charges with their ground state (10 atoms, 162 k-points, further k-points of its own for the field's response): 4 s on one H100 GPU."]}}